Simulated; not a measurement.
{"formula": "YMg2Co", "space_group": "Cmcm", "property": "magnetic ordering temperature, exchange couplings and magnons", "method": {"name": "r²SCAN linear response, with a classical Monte Carlo", "program": "The DFT code and UppASD 6.0.2"}, "notes": ["The spins are turned slightly, with all the electrons free to relax, and the energy is mapped on E = −Σ J e·e over pairs of unit vectors, so a positive J favours parallel spins.", "The model leaves out anisotropy, which can hold a collinear order against a small gain.", "The Curie–Weiss temperature is much rougher than an ordering temperature, and can have the wrong sign where couplings compete.", "A coupling's neighbours are the number of such pairs that an atom of its first site has, on average.", "The remaining notes are on the crystal's structure and ground state.", "r²SCAN puts the magnetic metals Cr, Fe and Co too low in energy beside many of their compounds, so one that has been made can seem unstable, most of all where that element is among its competing phases.", "r²SCAN can give a metal moments that are too large, or that the real one lacks, and can choose the wrong order."], "caution": "Some of these results are doubtful; see the notes after them.", "structure": {"cell": {"a": 3.886, "b": 10.156, "c": 8.554}, "sites": [["Y", "4c", 0, 0.0612, 0.25], ["Mg", "8f", 0, 0.3484, 0.0539], ["Co", "4c", 0, 0.7661, 0.25]], "relaxed_in": "r²SCAN", "starting_structure": "a calculated one from the Alexandria database"}, "values": {"neel_temperature_K": null, "mean_field_temperature_K": null, "curie_weiss_temperature_K": 229, "model_keeps_the_order": false, "magnon_bandwidth_meV": null, "mean_spins_with_what_they_induce_μB": {"Co": 0.91}, "chief_couplings": [{"pair": "Co–Co", "distance_Å": 3.89, "neighbours": 2, "spins": "parallel", "J_meV": 30.6}, {"pair": "Co–Co", "distance_Å": 4.71, "neighbours": 4, "spins": "opposed", "J_meV": -9.6}, {"pair": "Co–Co", "distance_Å": 5.44, "neighbours": 4, "spins": "opposed", "J_meV": 3.4}, {"pair": "Co–Co", "distance_Å": 6.39, "neighbours": 2, "spins": "parallel", "J_meV": 1.3}, {"pair": "Co–Co", "distance_Å": 6.89, "neighbours": 2, "spins": "parallel", "J_meV": 5.7}, {"pair": "Co–Co", "distance_Å": 7.91, "neighbours": 4, "spins": "parallel", "J_meV": 1.7}]}, "ground_state": {"method": "r²SCAN", "program": "dft", "energy_above_hull_meV_per_atom": 96, "magnetic_order": "antiferromagnetic"}, "notes_on_the_results": {"notes": ["In this calculation it is a metal. The moment on Y (0.12 μB) counts as induced, and not as a spin. Induced moments are by Hirshfeld's partitioning.", "All of one atom's couplings add up to: Co +102 meV. In such a sum each counts as positive where it favours this order. The model fades them out between 12 and 24 Å, and each sum is of the faded ones, though the chief couplings are given whole. In the model, parallel spins lie 21 meV per spin above this order, with the structure held.", "Cooled in UppASD, the model ends in a spiral or canted state, 0.41 meV per spin below this order. That gain is 0.8% of the cooled state's energy. In that state the Co–Co pairs at 5.44 Å that are opposed in this order have a mean cosine of +0.17, and the Co–Co pairs at 6.89 Å that are parallel in this order have a mean cosine of +0.29.", "In a classical Monte Carlo (UppASD) the cooled state orders at 213 K, against 398 K in mean field. Since that state isn't the collinear order that was calculated, neither of its temperatures is given as a value. Couplings from small turns may not hold so far from the calculated order, so they suggest only that turning some spins would lower it. Moments this small change their size as they turn, which the model leaves out, so the temperatures may be wrong by a factor of two or more.", "The response is on a k-mesh of 324 points, with a smearing of 0.1 eV.", "A metal's distant couplings converge slowly. In our test on 142 metals of up to 16 atoms, by the force theorem, a k-mesh 1.5 times as fine, with the couplings faded out by 36 Å, changed the mean-field temperature by a median 1%. It changed those stiffnesses and magnon speeds that we would give as values by a median 3%, and one in ten by over 14%, and it reversed the order's stability against small turns in 9 of the metals."]}, "run_times": {"this_property": ["r²SCAN single point (16 atoms, 60 k-points, spin-polarised, light settings): 15 s on 4 vCPUs (Intel Xeon).", "r²SCAN single point with exchange couplings (16 atoms, 324 k-points, spin-polarised): 11 min on 16 vCPUs (Intel Xeon).", "UppASD, classical Heisenberg Monte Carlo temperature scan with the model's ground state (4 spins and 1,392 couplings per cell, supercells of some thousands of spins): 17 min on 2 vCPUs (AMD EPYC).", "Together these used 3.6 vCPU-hours."]}}